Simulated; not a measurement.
{"formula": "Rb2RuF8", "space_group": "C2/m", "property": "magnetic ground state among collinear orders", "method": {"name": "r²SCAN", "program": "dft", "known_error": "On insulators without a U in our tests, it told rightly whether a magnet has a net moment or is an antiferromagnet in 124 of 135, missed measured ordered moments by 0.4 μB on average, and gave an order to 9 of 22 that really have none. Its competing phases and elements may have used any of our builds. Put on one zero, their energies agreed within 0.13 meV per atom in nine of ten, but about one magnetic run in fifty ended in another state."}, "notes": ["The moments are spins alone, and a site's is that within a sphere whose radius is about 0.4 of its atom's shortest bond. That holds only a third to three quarters of a 4d or 5d ion's spin.", "A label such as F1 counts that element's sites, in the structure's order."], "caution": "Some of these results are doubtful; see the notes after them.", "values": {"magnetic_order": "ferrimagnetic", "kind_of_order_is_decided_in_this_method": false, "net_moment_μB_per_formula_unit": 1.0, "magnetisation_T": 0.053, "site_moments_μB": {"Ru": [1.62, -1.62], "F1": [0.13, -0.13], "F2": 0.48, "F3": [0.11, -0.11]}, "list_of_orders": [{"order": "the ground state's order (spins opposed in all of the Ru–Ru pairs at 5.05 Å and half at 7.09 Å)", "energy_meV_per_magnetic_atom": -0.7}, {"order": "spins opposed in all of the Ru–Ru pairs at 5.05 Å and all at 7.09 Å", "energy_meV_per_magnetic_atom": -0.7}, {"order": "spins opposed in all of the Ru–Ru pairs at 5.05 Å and none at 7.09 Å", "energy_meV_per_magnetic_atom": -0.7}, {"order": "parallel spins", "energy_meV_per_magnetic_atom": 0}]}, "structure": {"cell": {"a": 11.521, "b": 8.273, "c": 5.053, "beta": 113.43}, "sites": [["Rb", "4i", 0.3269, 0, 0.6994], ["Ru", "2a", 0, 0, 0], ["F", "4i", 0.0983, 0, 0.7841], ["F", "4i", 0.4339, 0, 0.3017], ["F", "8j", 0.1064, 0.159, 0.2382]], "relaxed_in": "r²SCAN", "starting_structure": "a calculated one from the Alexandria database"}, "ground_state": {"method": "r²SCAN", "program": "dft", "energy_above_hull_meV_per_atom": 43}, "notes_on_the_results": {"notes": ["By their coarse meshes of k-points, the list's energies can be several meV off.", "The lowest orders that were compared lie within 1 meV per magnetic atom of each other, so in this method the crystal would order only below about 10 K, if at all, unless other pairs of spins couple more strongly.", "The magnetic order is undecided, since the lowest states are too close to rank with confidence. One of them has opposed spins and no net moment, and the values are for another. Spins are opposed in all of the Ru–Ru pairs at 5.05 Å and in half at 7.09 Å.", "This is the lowest state found from 20 collinear starts. The list's distances and energies, per Ru, are from rougher runs with fewer k-points, on the structure relaxed from parallel spins. With the full k-points, and relaxed only where that promised a gain, this state lies 0.7 meV per Ru below parallel spins. Relaxing this order promised next to no gain, so its structure is the one to which the parallel start relaxed. Spins are opposed in half of the contacts between its F₂ radicals and their nearest Ru atoms, at 4.58 to 4.61 Å. In the list, an opposed order is told only by its metal spins, though those on F were started in several directions, which changes the energy too. The list leaves out further states, from 0.0 up.", "Without a U, the gap in r²SCAN of a compound with moments on an open d shell can be several times too narrow.", "The ground state leaves out spin–orbit coupling, which is strong on Ru, and can change or remove the moments, and with them the order and any gap."]}}